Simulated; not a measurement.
{"formula": "TbCu4Al8", "space_group": "I4/mmm", "property": "electron–phonon coupling and superconductivity", "method": {"name": "Harmonic phonons and their coupling to the electrons by linear response in r²SCAN, without spin–orbit coupling, and then the isotropic Eliashberg equations, with an assumed μ* of 0.13, the conventional value (arXiv:cond-mat/9604124), which we take at the phonons' root mean square energy", "program": "our DFT code", "known_error": "In our tests on 39 superconductors it gave 0.3 to 5.5 times the measured transition temperature, and typically 1.3 times, on 20 its λ was typically 1.5 times the value inferred from experiment, and a few metals that hardly superconduct, or don't, got transitions of up to 12 K, but no crystal in those tests has 4f moments."}, "notes": ["The mesh of phonons stands for a supercell 15 Å wide. The electrons' smearing of 0.4 eV, with which the phonons were calculated, can hide a weak charge-density wave. For the sums over the Fermi surface, the phonons and their coupling were interpolated onto a much denser mesh.", "The 4f moments of Tb, which would break the pairs and could remove any transition, are left out.", "A transition temperature of zero means that none was found down to 0.1 K.", "The remaining notes are on the crystal's structure and ground state.", "Tb is calculated as trivalent, with its 4f electrons held in the core, so their moment and levels are left out. Its PAW file is pslibrary's, regenerated with an added f projector that was set by agreement with VASP."], "caution": "Some of these results are doubtful; see the notes after them.", "values": {"electron_phonon_coupling_lambda": 0.25, "lambda_by_the_element_that_moves": {"Tb": 0.04, "Cu": 0.08, "Al": 0.13}, "three_lowest_branches_share_of_lambda_percent": 20, "most_strongly_coupled_share_of_the_zone_that_gives_half_of_lambda_percent": 47, "superconducting_temperature_without_4f_moments_K": 0.0, "superconducting_temperature_at_other_mu_star_without_4f_moments_K": {"0.10": 0, "0.16": 0}, "superconducting_temperature_anisotropic_without_4f_moments_K": 0.0, "sommerfeld_coefficient_with_phonon_enhancement_mJ_per_K2_per_mol_of_formula_units": 9.3, "states_of_both_spins_at_fermi_level_per_eV_per_atom": 0.24, "plasma_energy_eV": 4.6, "root_mean_square_fermi_speed_1e6_m_per_s": 0.7, "coupling_weighted_logarithmic_mean_phonon_energy_meV": 21, "coupling_weighted_root_mean_square_phonon_energy_meV": 27, "lambda_times_mean_square_phonon_energy_meV2": 180, "phonon_energy_below_which_half_of_lambda_lies_meV": 22, "highest_phonon_energy_meV": 48}, "structure": {"cell": {"a": 8.741, "c": 5.095}, "sites": [["Tb", "2a", 0, 0, 0], ["Cu", "8f", 0.25, 0.25, 0.25], ["Al", "8i", 0.3483, 0, 0], ["Al", "8j", 0.2806, 0.5, 0]], "relaxed_in": "r²SCAN", "starting_structure": "a calculated one from the Materials Project"}, "ground_state": {"method": "r²SCAN", "program": "our DFT code", "energy_above_hull_meV_per_atom": 0, "magnetic_order_without_4f_moments": "none"}, "notes_on_the_results": {"notes": ["With an eighth of the points on the mesh for the Fermi surface, λ comes out within 1%. The full mesh's density of states is within 3% of the converged one. The phonons' own mesh wasn't refined. The phonons were calculated directly at none of the wavevectors that would double the primitive cell, so an instability there could be missed."]}, "run_times": {"this_property": ["Our DFT code, r²SCAN single point, 2 runs (13 atoms): 8 s (45 k-points) and 21 s (500 k-points) on 4 vCPUs (AMD EPYC).", "Our DFT code, r²SCAN relaxation (13 atoms, 180 k-points, 4 steps): 12 s on 4 vCPUs (Intel Xeon 6975P-C).", "Our DFT code, r²SCAN DFPT electron–phonon coupling with its ground state, Boltzmann resistivity and Eliashberg equations (13 atoms, 6×6×6 k-mesh, 3×3×3 q-mesh, 16×16×16 fine k- and q-mesh): 21 min on 60 vCPUs (Intel Xeon).", "Together these used 21 vCPU-hours."]}}